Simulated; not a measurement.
{"material": "amorphous SiO₂/largely crystalline HfO₂ with an oxide layer of 50% Ac and 50% Sn", "family": "dipole layers between amorphous silica and largely crystalline hafnia", "design": {"dopant": "Ac", "codopant": "Sn", "share": 50}, "added_cations_1e14_per_cm2": {"Ac": 3.63, "Sn": 3.63}, "method": "Learned potentials made this structure. NEP89 quenched the two films, and PET-MAD relaxed them, and then, with every mass set to 25 u, melted the middle of the stack at 5000 K, held it at 3200 K for 4.5 ps, cooled it to 1400 K in 9 ps and then to 100 K, and relaxed it. r²SCAN at 500 eV (PAW, Γ point, dipole correction) then relaxed it for up to 12 steps, towards 0.12 eV/Å. Atoms tagged 0 stayed where the potentials put them, and those tagged 2 moved as one body. The undoped stacks' and crystalline oxides' values were calculated beforehand in the DFT code, with the same PAW files. A threshold shift is the vacuum step of a blank, which is the same stack with a layer of HfO₂, less this stack's.", "check_against_measurements": "This method missed its check: for six elements, differences between mean shifts were 0.32 V off, where 0.25 was allowed and predicting no change gives 0.44. That supports a large change's direction, and not its size. The other quantities are unchecked. No measured shift was compared for Ac. No measured shift was compared for Sn.", "limits": "There is no silicon channel, gate metal or fixed charge, and the layer was put at the interface by hand. The potentials have no explicit long-range electrostatics. PET-MAD's energies favour large dipoles more than r²SCAN's do, so it probably exaggerates differences between layers. The slab's free faces can set its gap. The melt's height is fixed by an assumed volume for each oxide, which the added thickness mostly repeats.", "note": "This is one small glass. Its step scatters from glass to glass by 0.6 to 1.2 V, depending on the layer, so only the mean of many is a prediction. A state's shares are as the DFT code divides it among the atoms, and another division would give other shares.", "zero_of_the_shifts": "The blank only adds HfO₂ to HfO₂, which should shift nothing, yet its vacuum step lies 0.26 ± 0.05 V from that of the stack with no layer, for an unknown cause. So the zero of these shifts is unsure by about that much, and those from the blank were mostly more negative than the measured ones.", "threshold_shift_of_all_cells_V": {"mean": -0.503, "standard_error": 0.077, "cells": 111, "mean_from_the_stack_with_no_layer": -0.244}, "r2SCAN": {"vacuum_step_hafnia_less_silica_eV": -0.878, "slab_gap_eV": 1.845, "highest_filled_state_shares": {"O": 0.96, "Si": 0.0, "Hf": 0.04, "Ac": 0.0, "Sn": 0.0}, "lowest_empty_state_shares": {"O": 0.57, "Si": 0.02, "Hf": 0.03, "Ac": 0.02, "Sn": 0.37}, "threshold_shift_V": -0.623, "largest_force_left_eV_per_angstrom": 1.59, "dopants": {"Ac": {"effective_coordination_number": 5.46, "oxygen_bond_angstrom": 2.52, "share_of_its_oxygens_on_Si": 0.29, "share_of_its_oxygens_on_Hf": 0.71}, "Sn": {"effective_coordination_number": 4.74, "oxygen_bond_angstrom": 2.024, "share_of_its_oxygens_on_Si": 0.28, "share_of_its_oxygens_on_Hf": 0.72}}, "Si_O_Si_bridges": 42, "oxygens_on_one_Si": 12, "O_O_bonds": 0}, "structure_from_the_learned_potentials": {"cell_angstrom": [10.5, 10.5, 30.0], "elements": "O Si O O O O Si O O O Si O O O Si O O Si O Si O Si O O O Si O Si Si O Si Si O O O O Si O O O O O Si O O O O O Si Si Si Si O O O O O O O O Si O O Si Si Si O O Si O Si O O Hf O Hf Hf Hf Hf O Hf O Hf Hf O O Hf O Hf O Hf O Hf O O Hf O O O Hf O Hf O O O O O O O O O O Hf O O O O O O O O O O O Hf Hf Hf O Hf O O Hf O O O O Hf O Hf O Hf O O O O O O O O O Ac O Sn O O Sn Ac Ac Sn O O O Ac Sn O O", "tags": "0101000010011010010001010111010000100011110111101101010110111110100100111122112212211212121122221111122122211221212221111222122111121211122221211111111111111111111111", "positions_angstrom": [[2.121, 7.28, 5.303], [6.442, 8.999, 9.956], [10.264, 1.556, 8.038], [5.924, 3.926, 13.333], [2.691, 8.242, 7.792], [8.355, 8.876, 6.857], [4.831, 10.38, 6.186], [0.05, 10.174, 6.077], [6.656, 1.797, 12.082], [6.27, 8.581, 8.425], [0.687, 0.964, 6.814], [2.427, 9.024, 11.378], [1.371, 2.318, 9.945], [10.127, 7.461, 5.674], [1.295, 7.887, 11.345], [0.096, 8.623, 8.09], [5.405, 4.219, 6.453], [5.184, 5.385, 10.291], [1.073, 3.748, 7.643], [0.381, 2.865, 8.797], [3.674, 9.359, 5.608], [9.135, 3.239, 10.898], [3.021, 3.514, 5.78], [7.761, 8.286, 10.622], [0.8, 4.905, 5.319], [2.821, 5.37, 11.962], [2.26, 3.893, 11.75], [5.946, 1.534, 16.233], [0.868, 6.426, 5.886], [3.62, 5.76, 10.637], [1.425, 3.586, 6.067], [3.498, 0.993, 8.409], [4.831, 1.484, 5.712], [4.603, 10.494, 7.779], [6.767, 0.088, 10.096], [6.742, 6.724, 6.695], [9.913, 8.779, 6.627], [4.023, 2.496, 8.011], [3.462, 0.533, 9.968], [2.449, 2.726, 14.328], [0.132, 1.219, 14.581], [7.913, 4.045, 11.555], [6.857, 8.356, 6.939], [6.072, 6.22, 11.308], [2.506, 0.144, 14.745], [9.744, 3.801, 9.502], [5.425, 3.782, 10.689], [1.055, 6.288, 7.505], [1.62, 1.335, 14.034], [6.437, 3.395, 11.894], [1.317, 7.613, 8.395], [8.708, 8.605, 11.939], [0.813, 2.128, 5.664], [10.336, 8.467, 11.685], [2.126, 0.716, 7.557], [4.307, 0.091, 12.444], [1.655, 1.317, 12.383], [6.137, 9.443, 5.943], [8.725, 1.718, 10.557], [1.299, 7.183, 9.91], [3.797, 9.88, 11.092], [10.347, 3.189, 11.965], [1.687, 6.567, 12.298], [5.452, 5.758, 7.066], [7.623, 0.779, 11.268], [3.242, 7.932, 6.274], [4.287, 6.706, 6.459], [4.967, 8.822, 10.638], [4.372, 2.923, 6.468], [5.309, 5.519, 8.673], [1.316, 2.632, 11.532], [3.408, 0.193, 18.851], [8.116, 8.251, 17.128], [9.189, 6.552, 16.757], [2.517, 3.516, 22.676], [4.267, 4.93, 23.162], [4.256, 3.455, 14.429], [9.5, 5.549, 20.078], [4.267, 10.177, 23.175], [6.021, 6.042, 22.882], [5.278, 0.746, 19.513], [9.516, 3.512, 22.68], [0.767, 4.927, 23.162], [2.43, 10.202, 20.556], [0.556, 10.259, 21.136], [2.517, 0.79, 22.879], [8.063, 9.105, 19.553], [4.266, 8.803, 24.647], [1.368, 7.937, 18.108], [7.763, 3.554, 24.635], [6.131, 8.765, 16.739], [4.39, 10.287, 21.075], [9.518, 2.261, 24.264], [2.516, 8.764, 22.692], [4.263, 3.558, 24.633], [0.768, 10.175, 23.175], [5.752, 4.532, 18.597], [2.799, 6.905, 17.272], [1.62, 2.054, 17.027], [4.256, 5.5, 17.651], [1.383, 9.788, 17.284], [7.769, 4.928, 23.165], [0.766, 6.362, 24.693], [7.756, 10.41, 20.972], [4.268, 1.119, 24.692], [6.014, 3.517, 22.678], [6.014, 8.765, 22.692], [0.83, 4.875, 20.999], [7.797, 4.693, 20.942], [0.768, 1.117, 24.694], [0.77, 3.556, 24.633], [8.728, 7.377, 20.162], [2.517, 7.508, 24.271], [8.141, 5.598, 15.359], [7.772, 6.361, 24.696], [9.517, 0.784, 22.884], [6.019, 0.79, 22.882], [0.056, 6.454, 18.445], [7.046, 2.319, 19.364], [7.059, 0.384, 16.335], [5.483, 6.899, 16.917], [9.518, 6.04, 22.878], [9.515, 8.761, 22.691], [4.267, 6.363, 24.691], [5.911, 3.852, 20.545], [7.766, 10.175, 23.177], [6.017, 2.265, 24.263], [3.954, 4.656, 15.93], [2.508, 3.66, 20.515], [4.284, 9.621, 16.326], [2.152, 8.415, 19.78], [2.518, 2.266, 24.261], [4.228, 4.87, 20.992], [2.516, 6.042, 22.877], [0.181, 7.786, 16.082], [0.269, 4.921, 16.047], [2.893, 0.539, 16.966], [7.767, 1.116, 24.697], [9.519, 7.508, 24.271], [0.767, 8.803, 24.647], [6.019, 7.511, 24.273], [1.733, 1.887, 20.252], [7.762, 8.802, 24.649], [6.222, 9.516, 18.708], [9.178, 2.778, 16.795], [3.611, 5.215, 13.371], [3.783, 7.945, 13.951], [9.361, 10.309, 18.682], [6.524, 3.068, 16.153], [6.202, 8.901, 14.687], [9.66, 1.571, 20.454], [4.921, 1.489, 17.503], [0.745, 3.704, 17.57], [4.956, 1.484, 14.904], [8.364, 10.199, 12.23], [9.181, 3.776, 14.832], [2.135, 6.724, 14.936], [9.584, 10.41, 16.271], [4.391, 9.806, 14.263], [4.486, 2.432, 20.308], [10.041, 3.63, 19.132], [8.339, 7.668, 13.152], [6.33, 6.635, 13.635], [7.562, 3.569, 17.825], [8.336, 5.335, 18.214], [2.521, 4.38, 18.54]]}, "structure_after_r2SCAN": {"cell_angstrom": [10.5, 10.5, 30.0], "elements": "O Si O O O O Si O O O Si O O O Si O O Si O Si O Si O O O Si O Si Si O Si Si O O O O Si O O O O O Si O O O O O Si Si Si Si O O O O O O O O Si O O Si Si Si O O Si O Si O O Hf O Hf Hf Hf Hf O Hf O Hf Hf O O Hf O Hf O Hf O Hf O O Hf O O O Hf O Hf O O O O O O O O O O Hf O O O O O O O O O O O Hf Hf Hf O Hf O O Hf O O O O Hf O Hf O Hf O O O O O O O O O Ac O Sn O O Sn Ac Ac Sn O O O Ac Sn O O", "tags": "0101000010011010010001010111010000100011110111101101010110111110100100111122112212211212121122221111122122211221212221111222122111121211122221211111111111111111111111", "positions_angstrom": [[2.121, 7.28, 5.303], [6.494, 9.136, 9.928], [10.264, 1.556, 8.038], [6.016, 4.106, 13.373], [2.691, 8.242, 7.792], [8.355, 8.876, 6.857], [4.831, 10.38, 6.186], [0.05, 10.174, 6.077], [6.635, 1.932, 12.042], [6.27, 8.581, 8.425], [0.687, 0.964, 6.814], [2.439, 9.097, 11.345], [1.299, 2.379, 10.044], [10.127, 7.461, 5.674], [1.287, 7.978, 11.35], [0.096, 8.623, 8.09], [5.405, 4.219, 6.453], [5.172, 5.497, 10.279], [1.073, 3.748, 7.643], [0.381, 2.865, 8.797], [3.674, 9.359, 5.608], [9.14, 3.435, 10.873], [3.021, 3.514, 5.78], [7.8, 8.428, 10.624], [0.8, 4.905, 5.319], [2.867, 5.535, 11.96], [2.314, 4.063, 11.725], [5.739, 1.799, 16.367], [0.868, 6.426, 5.886], [3.638, 5.967, 10.632], [1.425, 3.586, 6.067], [3.498, 0.993, 8.409], [4.831, 1.484, 5.712], [4.603, 10.494, 7.779], [6.877, 0.224, 10.012], [6.742, 6.724, 6.695], [9.913, 8.779, 6.627], [4.023, 2.496, 8.011], [3.47, 0.608, 9.984], [2.51, 3.267, 14.506], [0.045, 2.218, 14.714], [7.858, 4.194, 11.446], [6.857, 8.356, 6.939], [6.102, 6.379, 11.203], [2.215, 0.635, 14.987], [9.75, 3.86, 9.432], [5.339, 3.925, 10.786], [1.055, 6.288, 7.505], [1.608, 1.964, 14.252], [6.433, 3.544, 11.916], [1.317, 7.613, 8.395], [8.715, 8.76, 11.955], [0.813, 2.128, 5.664], [10.346, 8.599, 11.727], [2.126, 0.716, 7.557], [4.138, 0.254, 12.539], [1.551, 1.7, 12.636], [6.137, 9.443, 5.943], [8.817, 1.872, 10.659], [1.259, 7.242, 9.929], [3.789, 10.003, 11.151], [10.323, 3.56, 11.976], [1.691, 6.673, 12.313], [5.452, 5.758, 7.066], [7.648, 0.935, 11.245], [3.242, 7.932, 6.274], [4.287, 6.706, 6.459], [5.065, 9.035, 10.749], [4.372, 2.923, 6.468], [5.309, 5.519, 8.673], [1.255, 2.887, 11.586], [3.214, 0.489, 19.151], [8.082, 8.522, 16.796], [9.167, 6.812, 16.767], [2.536, 4.081, 22.868], [4.286, 5.496, 23.354], [4.438, 3.792, 14.619], [9.409, 5.93, 20.202], [4.286, 10.743, 23.368], [6.04, 6.608, 23.074], [5.112, 1.149, 19.701], [9.534, 4.078, 22.872], [0.786, 5.493, 23.354], [2.48, 9.972, 20.814], [0.744, 10.818, 21.257], [2.535, 1.356, 23.072], [7.841, 9.509, 19.924], [4.284, 9.369, 24.839], [1.311, 8.121, 18.145], [7.782, 4.12, 24.827], [6.091, 9.151, 16.811], [4.398, 10.612, 21.261], [9.536, 2.827, 24.456], [2.535, 9.329, 22.884], [4.282, 4.124, 24.825], [0.787, 10.741, 23.368], [5.655, 4.845, 18.761], [2.781, 7.23, 17.255], [1.491, 2.305, 17.087], [4.279, 5.935, 17.745], [1.215, 10.044, 17.572], [7.788, 5.493, 23.358], [0.785, 6.927, 24.885], [7.691, 10.924, 21.228], [4.286, 1.684, 24.884], [6.033, 4.083, 22.87], [6.033, 9.331, 22.884], [0.795, 5.419, 21.092], [7.761, 5.072, 21.048], [0.786, 1.683, 24.886], [0.788, 4.122, 24.825], [8.539, 7.726, 20.31], [2.536, 8.074, 24.463], [8.694, 5.466, 15.195], [7.791, 6.927, 24.888], [9.536, 1.35, 23.076], [6.038, 1.356, 23.074], [-0.174, 6.88, 18.546], [6.889, 2.628, 19.485], [6.88, 0.685, 16.492], [5.557, 7.293, 17.15], [9.537, 6.606, 23.07], [9.534, 9.327, 22.883], [4.286, 6.928, 24.883], [5.878, 4.244, 20.746], [7.784, 10.741, 23.37], [6.036, 2.831, 24.455], [4.048, 5.151, 15.98], [2.556, 4.26, 20.796], [4.125, 9.937, 16.459], [2.211, 8.328, 19.894], [2.537, 2.832, 24.454], [4.311, 5.398, 21.184], [2.534, 6.608, 23.069], [0.276, 7.898, 16.165], [0.489, 4.924, 16.598], [2.756, 0.759, 17.225], [7.786, 1.682, 24.889], [9.537, 8.074, 24.463], [0.786, 9.369, 24.839], [6.038, 8.076, 24.465], [1.447, 2.831, 20.002], [7.781, 9.368, 24.841], [6.147, 9.906, 18.849], [8.792, 2.74, 16.907], [3.745, 5.424, 13.325], [3.515, 8.232, 14.101], [9.144, 10.538, 18.875], [6.2, 3.379, 16.261], [5.983, 9.216, 14.752], [9.59, 2.021, 20.646], [4.698, 1.778, 17.642], [0.988, 3.767, 18.254], [4.824, 1.709, 14.987], [8.371, 10.359, 12.225], [9.684, 3.806, 15.53], [2.035, 6.641, 14.968], [9.459, 10.676, 16.601], [4.165, 10.077, 14.397], [4.373, 2.849, 20.573], [9.768, 4.064, 19.193], [8.256, 7.876, 13.181], [6.105, 7.026, 13.448], [7.344, 3.866, 17.946], [8.142, 5.654, 18.075], [2.628, 4.916, 18.759]]}, "run_times": ["melt and quench of 2 cells with the learned potential PET-MAD, 64 runs (166 atoms): 2,729 to 7,114 s each on 4 vCPUs (AMD EPYC, Intel Xeon).", "r²SCAN relaxation, 127 runs (166 atoms): 375 to 3,554 s each on 16 vCPUs (AMD EPYC, Intel Xeon).", "HSE06 single point, 3 runs (166 atoms): 745 to 1,917 s each on 16 vCPUs (AMD EPYC, Intel Xeon)."]}